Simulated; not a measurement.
{"formula": "Na2MoO4", "space_group": "Fd-3m", "property": "elastic stiffness", "method": {"name": "r²SCAN, from the stresses under strains of about 1% with the atoms relaxed, at 0 K", "program": "dft", "known_error": "In our tests of r²SCAN on semiconductors and insulators without moments, the bulk modulus was typically 6% from the measured one (167 crystals), and the shear modulus 4%, mostly too high (57)."}, "notes": ["The constants are the independent ones, in Voigt's notation.", "The first three moduli are a polycrystal's, as Hill's means of Reuss's and Voigt's bounds, and they give the sound speeds and the Debye temperature. The hydrostatic bulk modulus is a single crystal's, in the limit of zero pressure. The minimum conductivity is Cahill's estimate of what vibrations alone would carry in the same solid fully disordered, at high temperature, and isn't the crystal's.", "An elastically stable crystal can still have unstable vibrations.", "The remaining notes are on the crystal's structure and ground state.", "In a wide-gap oxide of Ti, V, Nb, Ta, Mo or W, the gap in r²SCAN is typically 0 to 15% below the measured edge of absorption, by our tests."], "values": {"bulk_modulus_GPa": 59.9, "shear_modulus_GPa": 33.5, "young_modulus_GPa": 84.6, "poisson_ratio": 0.26, "elastically_stable": true, "elastic_constants_GPa": {"C11": 113, "C12": 33.5, "C44": 29.9}, "density_g_per_cm3": 3.67, "hydrostatic_bulk_modulus_GPa": 59.9, "bulk_modulus_bounds_GPa": [59.9, 59.9], "shear_modulus_bounds_GPa": [33.2, 33.8], "universal_anisotropy_index": 0.09, "bulk_over_shear_modulus": 1.79, "young_moduli_along_x_y_z_GPa": [97.2, 97.2, 97.2], "linear_compressibilities_along_x_y_z_per_TPa": [5.57, 5.57, 5.57], "longitudinal_sound_speed_km_per_s": 5.34, "transverse_sound_speed_km_per_s": 3.02, "mean_sound_speed_km_per_s": 3.36, "debye_temperature_K": 422, "minimum_lattice_thermal_conductivity_W_per_m_K": 1.1}, "measured": ["Measured: density 3.6 g/cm³ (cubic, H1_1 type).", "Measured: density 3.5 g/cm³."], "structure": {"origin_choice": 2, "cell": {"a": 9.067}, "sites": [["Na", "16c", 0, 0, 0], ["Mo", "8b", 0.375, 0.375, 0.375], ["O", "32e", 0.2621, 0.2621, 0.2621]], "relaxed_in": "r²SCAN", "starting_structure": "a measured one from the Crystallography Open Database"}, "ground_state": {"method": "r²SCAN", "program": "dft", "energy_above_hull_meV_per_atom": 0, "magnetic_order": "none"}, "run_times": {"this_property": ["r²SCAN relaxation in a fixed cell for the elastic constants, 2 runs (14 atoms, 5×5×5 k-mesh, 5 steps): 8 s each on 16 vCPUs (AMD EPYC).", "r²SCAN relaxation in a fixed cell for the elastic constants (14 atoms, 5×5×5 k-mesh, 1 step): 12 s on 4 vCPUs (AMD EPYC).", "Together these used 5.1 vCPU-minutes."]}}